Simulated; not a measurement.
{"what": "Decomposition of NbI4 in the gas", "formula": "NbI4", "about": "The first step by which one uncharged molecule falls into two, in the gas, which competes with atomic layer deposition. Routes of several steps, chains of radicals, reactions between molecules and those on surfaces weren't searched, and any of them can be far faster. The molecule is a precursor, a co-reactant or a possible by-product of a cycle that deposits a conductor, and may never have been made. Formulas show which atoms are joined, and no multiple bonds.", "method": {"program": "The DFT code, in Gaussian basis sets, with all electrons and scalar relativity (X2C), but for the values that are marked as in plane waves.", "search": "The learned potential OrbMol-v2 searched each species' shapes, conformers and spins. It also ranked the breaking of every bond outside a ring, and the usual eliminations, in which an atom or group moves through a ring of up to six to another that then leaves. It sought the saddles of up to six with low products. DFT followed the loss of each ligand from a metal, and what the potential found likeliest of the rest. Retro-ene steps, those that break two bonds of a ring, and most within one alkyl group weren't searched.", "structures": "The lowest few forms of each low spin, and the saddles, were relaxed in PBE0-D3(BJ), which also gave the harmonic vibrations. That used x2c-TZVPPall on C and H, and the energies' basis on other atoms.", "energies": "Single points on those structures, each with a search for lower electronic states, in x2c-TZVPPall (quadruple zeta from K on) with added diffuse functions, and with no counterpoise correction. Open shells are unrestricted, and so is a singlet where that lowers it. Each species has the spin that is lowest in ωB97M-V, which is the main method, and a saddle has the molecule's. ωB97M(2) is a double hybrid, which can fail badly for a partly filled d shell.", "CCSD(T)": "On restricted Hartree–Fock orbitals, in x2c-TZVPPall, plus MP2's change on going to x2c-QZVPPall with added diffuse functions. Hf to Hg instead have cc-pwCVTZ-PP and cc-pwCVQZ-PP, with core potentials. The valence is correlated, with any shells just under it. It isn't extrapolated to a complete basis.", "plane_waves": "Four functionals that are used on metals' surfaces are shown for comparison, and enter no rate. They are PAW single points on the same structures and spins, with 10 Å or more between periodic images, and cutoffs centred on 510 or 570 eV. RPBE has no dispersion, and optB88-vdW is close kin to rev-vdW-DF2, so their agreement shows little.", "thermal_terms": "An ideal gas of rigid rotors with unscaled harmonic vibrations, in one conformer. The entropy of modes under about 100 cm⁻¹ is damped by Grimme's formula. All the methods share these terms, and the spin–orbit shift.", "charges_and_bond_orders": "Intrinsic charges come from the DFT code's own form of intrinsic atomic orbitals, and bond orders are Wiberg–Mayer indices in similar orbitals.", "rates": "A channel with a saddle has transition-state theory's rate, with no tunnelling. One without is a rough ceiling, as no path was calculated: the equilibrium constant, times the rate at which its products would rejoin at every collision of hard spheres 5 Å across. That ceiling and kT/h cap every channel. A barrier to rejoining, a change of spin or the need to line up can make the real rate lower by powers of ten. Each is then slowed to 100 Pa of N2 by Lindemann and Hinshelwood's formula, with strong collisions and harmonic states. They're forward rates alone, and an error of 10 kJ/mol changes one 8-fold at 300 °C. The shared entropies' error can be tenfold too, and isn't in the spread."}, "check_against_measurements": "On 30 measured transition metals' bond enthalpies (nearly all to F, Cl or methyl, and none of them to Zr or Hf), ωB97M-V is off by a mean of 18 kJ/mol (4.8%), and passes the marks that were set beforehand. Those had too few cases like this molecule's fastest channel to check it. Against 5 measured rates of silanes' and aluminium alkyls' eliminations at high pressure, the rates were off by a mean factor of 18.1 in ωB97M-V, 19.8 in PBE0-D3(BJ) and 86.0 in r²SCAN-D4. As free-energy barriers, in ωB97M-V, 8 differences between them of over 0.2 eV (0.68 on average) were 29% off, and 100% had the right sign. So ωB97M-V missed our pass mark (tenfold, with differences under 50% off and 85% right in sign). No transition metal's rate was checked, nor the slowing at low pressure.", "searched": {"starts_of_the_molecule": 20, "channels_ranked_by_the_learned_potential": 2, "saddles_sought": 0, "saddles_that_it_found": 0}, "doubts": ["Some of these results are doubtful; see the notes after them."], "channels": [{"reaction": "NbI4 → NbI3 + I", "how": "a ligand leaves the metal", "products_less_the_molecule": {"enthalpy_at_298_K_kJ_per_mol": {"ωB97M-V": 246.4, "PBE0-D3(BJ)": 273.1, "r²SCAN-D4": 278.4, "ωB97M(2)": 279.0, "CCSD(T)": 273.2}, "agreement": "They agree on its sign, and span 33 kJ/mol, or 13% of ωB97M-V's.", "the_same_in_plane_waves": {"rev-vdW-DF2": 293.6, "r²SCAN+rVV10": 283.3, "optB88-vdW": 291.6, "RPBE": 254.3}, "spin–orbit_shift_within_those_kJ_per_mol (self-consistent two-component PBE0's)": -31.1, "PBE0-D3(BJ)_entropy_at_298_K_and_1_bar_J_per_mol_K": 149}, "ceiling_on_the_forward_rate_at_300_°C": {"log10_per_s_in_100_Pa_of_N2": {"ωB97M-V": -6.9, "PBE0-D3(BJ)": -9.0, "r²SCAN-D4": -9.4, "ωB97M(2)": -9.5, "CCSD(T)": -9.0}, "in_ωB97M-V": {"at_high_pressure": {"log10_per_s": -4.9, "Arrhenius_energy_kJ_per_mol": 247, "log10_of_the_prefactor_per_s": 17.6}, "log10_of_the_share_of_10_Pa_of_this_reactant_that_this_step_alone_would_split_at_equilibrium": -5.2}}}], "these_channels_together": {"conditions": "10 Pa of the vapour in 100 Pa of N2. In ωB97M-V at 300 °C the fastest is NbI4 → NbI3 + I, which has only a ceiling. It's for single molecules, with no oligomer counted.", "fastest_of_them_at_300_°C": "the same in every method", "log10_of_the_ceiling_on_the_forward_rate_per_s": {"100 °C": {"ωB97M-V": -17.8, "PBE0-D3(BJ)": -21.2, "r²SCAN-D4": -21.9, "ωB97M(2)": -22.0, "CCSD(T)": -21.2}, "200 °C": {"ωB97M-V": -11.1, "PBE0-D3(BJ)": -13.7, "r²SCAN-D4": -14.2, "ωB97M(2)": -14.3, "CCSD(T)": -13.7}, "300 °C": {"ωB97M-V": -6.9, "PBE0-D3(BJ)": -9.0, "r²SCAN-D4": -9.4, "ωB97M(2)": -9.5, "CCSD(T)": -9.0}, "400 °C": {"ωB97M-V": -4.1, "PBE0-D3(BJ)": -5.8, "r²SCAN-D4": -6.2, "ωB97M(2)": -6.2, "CCSD(T)": -5.8}}, "spread_across_methods_in_powers_of_ten": {"100 °C": 4.2, "200 °C": 3.2, "300 °C": 2.6, "400 °C": 2.1}, "°C_at_which_the_ceiling_on_the_forward_rate_reaches_0.01_per_s": {"ωB97M-V": 505, "PBE0-D3(BJ)": 585, "r²SCAN-D4": 605, "ωB97M(2)": 605, "CCSD(T)": 585}, "°C_at_which_NbI4 → NbI3 + I_alone_would_split_1%_of_10_Pa_of_its_reactant_at_equilibrium": {"ωB97M-V": 525, "PBE0-D3(BJ)": 610, "r²SCAN-D4": 630, "ωB97M(2)": 630, "CCSD(T)": 610}}, "species": [{"species": "NbI4", "spin_in_ωB97M-V": "doublet", "spins_relaxed_in_DFT": ["doublet"], "in_PBE0-D3(BJ)": {"ligands": [{"ligand": "I", "count": 4, "distances_Å": {"Nb–I": [2.613]}, "summed_bond_order": 1.15, "intrinsic_charge_e": -0.18}], "centre's_charge_e": {"intrinsic": 0.74, "Bader": 1.6}, "dipole_moment_D": 0.0, "highest_filled_level_eV": -6.05, "orbital_gap_eV": 2.16, "zero_point_energy_kJ_per_mol": 7.1, "entropy_at_298_K_J_per_mol_K": 435, "atoms_Å": "Nb 0.000 0.000 0.000; I 0.901 -2.065 -1.323; I -2.470 0.379 -0.764; I 0.117 -0.432 2.574; I 1.460 2.112 -0.486"}}, {"species": "NbI3", "spin_in_ωB97M-V": "triplet", "spins_relaxed_in_DFT": ["singlet", "triplet"], "other_low_spins'_electronic_energies_over_it_kJ_per_mol": {"broken-symmetry singlet": {"ωB97M-V": 23.2, "PBE0-D3(BJ)": 26.7, "r²SCAN-D4": 21.2, "ωB97M(2)": 25.6}}, "in_PBE0-D3(BJ)": {"ligands": [{"ligand": "I", "count": 2, "distances_Å": {"Nb–I": [2.631]}, "summed_bond_order": 1.09, "intrinsic_charge_e": -0.26}, {"ligand": "I", "count": 1, "distances_Å": {"Nb–I": [2.614]}, "summed_bond_order": 1.14, "intrinsic_charge_e": -0.23}], "centre's_charge_e": {"intrinsic": 0.75, "Bader": 1.39}, "atoms_Å": "Nb 0.000 0.000 0.000; I 0.762 -0.561 2.454; I -2.455 -0.249 -0.864; I 2.002 0.838 -1.485"}}, {"species": "I", "spin_in_ωB97M-V": "doublet"}], "relaxed_again_in_plane_waves": {"method": "From the same search, relaxed in rev-vdW-DF2 with the spin held, and with vibrations by finite differences. Its entropy is harmonic, at 1 bar, with softer modes raised to 50 cm⁻¹.", "species": [{"species": "NbI4", "in_rev-vdW-DF2": {"spin": "doublet", "entropy_at_298_K_J_per_mol_K": 450, "wavenumbers_cm⁻¹_(imaginary_as_negative)": "22 46 46 48 59 161 251 251 267"}}]}, "notes_on_the_results": {"doubts": ["ωB97M-V's energy of NbI4 → NbI3 + I is 27 kJ/mol below CCSD(T)'s 306 (both electronic), so the main value is unsure."]}, "run_times": ["search over shapes, conformers and spins, with the learned potential OrbMol-v2, 2 runs (4 to 5 atoms): 21 to 23 s each on 4 vCPUs (AMD EPYC).", "rev-vdW-DF2 relaxations and vibrations in plane waves, in the DFT code (5 atoms): 1,556 s on 8 vCPUs (AMD EPYC).", "single points in four functionals in plane waves, in the DFT code, 4 runs (1 to 5 atoms): 207 to 355 s each on 8 vCPUs (AMD EPYC).", "PBE0-D3(BJ) relaxations and vibrations, in the DFT code (5 atoms): 2,058 s on 8 vCPUs (AMD EPYC).", "single points in four functionals, with PBE0's charges and bond orders, in the DFT code (5 atoms): 350 s on 8 vCPUs (AMD EPYC).", "survey of the ways to fall apart, with the learned potential OrbMol-v2 (5 atoms): 36 s on 4 vCPUs (AMD EPYC).", "PBE0 single points without and with spin–orbit coupling, in the DFT code, 3 runs (1 to 5 atoms): 5 to 245 s each on 4 vCPUs (AMD EPYC).", "CCSD(T) in a triple-zeta basis, and MP2 in a quadruple-zeta one, in the DFT code, in which at least one calculation stopped for want of memory (5 atoms): 612 s on 16 vCPUs (AMD EPYC).", "CCSD(T) in a triple-zeta basis, and MP2 in a quadruple-zeta one, in the DFT code (5 atoms): 1,762 s on 32 vCPUs (AMD EPYC).", "PBE0-D3(BJ) relaxations and vibrations, in the DFT code, 2 runs (1 to 4 atoms): 8 to 11,656 s each on 4 vCPUs (AMD EPYC).", "single points in four functionals, with PBE0's charges and bond orders, in the DFT code, 3 runs (1 to 4 atoms): 8 to 736 s each on 4 vCPUs (AMD EPYC).", "CCSD(T) in a triple-zeta basis, and MP2 in a quadruple-zeta one, in the DFT code (4 atoms): 1,106 s on 16 vCPUs (AMD EPYC).", "CCSD(T) in a triple-zeta basis, and MP2 in a quadruple-zeta one, in the DFT code (1 atoms): 5 s on 4 vCPUs (AMD EPYC)."]}